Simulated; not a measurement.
{"formula": "CrNbS5", "space_group": "P2_1/m", "property": "lattice thermal conductivity", "of": {"temperature_K": 300}, "method": {"name": "the phonons' Boltzmann equation with three-phonon, four-phonon and isotope scattering but none by electrons or spins, and wave-like tunnelling between branches, on forces from r²SCAN+rVV10", "program": "The DFT code, phono3py 4.13 and FourPhonon 1.3, with our own scripts for the force constants", "known_error": "In our test on six metals, against the lattice's part in published calculations that have the electrons' scattering, three came within 15% and three were about 2 to 4 times too high, and four carbides and nitrides that we checked for their high values were 4 to 9 times too high."}, "notes": ["The crystal is taken as perfectly ordered, and any mixing of its elements on one kind of site, as in a solid solution, would usually lower the conductivity, and greatly if their masses differ widely.", "The conductivity is a mean over directions, for the perfect lattice as it is at 0 K, whether or not that survives to this temperature.", "The force constants were fitted to the forces in 100 randomly displaced supercells, without the long-range forces of Born charges, which need a gap.", "Across weak bonds the value is the least sure: in three layered crystals, other random supercells moved it by 11 to 24%, and the ratio of the best direction to the worst by up to 37%.", "The forces are those of the ferromagnetic state that was calculated, at 0 K. Heat that the spins carry is left out, and so is their scattering of phonons. That scattering would lower the lattice's part, above all where the spins are disordered.", "The strongest bonds set the cubic forces' share, which says little of a loosely held atom.", "The carriers' medians are weighted by the heat that each mode carries, and that of the free path needn't be the product of the other two. These medians follow whichever modes still carry the heat, so more scattering can raise them.", "The carriers' speed along a direction is only its part that way, and the figures that name no direction are of the mean.", "Branches are counted from the lowest at each wavevector.", "The phonons' mesh has 595 wavevectors, and a listed mode's share of the heat is that of all its equivalent wavevectors together. The modes nearest Γ also stand for the longer waves that the mesh misses, so their shares, and those of the lowest frequencies, depend on the mesh.", "Tunnelling between branches is in the conductivity, and is left out of the shares of the heat and of the medians.", "The grains' walls are taken to scatter every phonon. The values by axis within one grain include tunnelling.", "An element's sites are numbered in the order in which the structure lists them.", "The heat capacity and the diffusivity too are the vibrations' alone.", "The supercells' electrons are smeared by 0.2 eV, which weakens any anomaly that comes from the Fermi surface.", "Wavevectors q are in the reciprocal axes of the conventional cell.", "The remaining notes are on the crystal's structure and ground state.", "Without a U, r²SCAN+rVV10 can turn an insulating sulfide or selenide with moments into a metal, as r²SCAN did GaV₄S₈ in our tests, though most such metals had no gap in HSE06 either.", "r²SCAN+rVV10 can give a metal moments that are too large, or that the real one lacks, and can choose the wrong order."], "caution": "The crystal's structure or ground state is in some doubt; see the notes after the results.", "values": {"conductivity_W_per_m_K": 7.8, "conductivity_by_axis_W_per_m_K": {"a": 3.1, "b": 16, "c": 5.6}, "principal_conductivities_W_per_m_K": [2.1, 5.7, 16], "isotopically_pure_conductivity_W_per_m_K": 7.9, "conductivity_in_100_nm_grains_W_per_m_K": 5.2, "conductivity_by_axis_within_one_100_nm_grain_W_per_m_K": {"a": 1.6, "b": 11, "c": 3.4}, "frequency_below_which_heat_is_carried_in_100_nm_grains_cm-1": {"50%": 86, "90%": 173}, "percent_of_heat_by_the_lowest_three_branches_in_100_nm_grains": 56, "lattice_thermal_diffusivity_mm2_per_s": 4.0, "isochoric_heat_capacity_MJ_per_m3_K": 1.93, "heat_carriers": {"median_free_path_nm": 37, "median_speed_km_per_s": 2.5, "median_lifetime_ps": 14, "percent_of_heat_capacity_that_carries_half_the_heat": 2.5}, "heat_carriers_along_the_best_direction": {"median_speed_km_per_s": 2.3, "median_lifetime_ps": 12, "percent_of_heat_capacity_that_carries_half_the_heat": 2.6}, "heat_carriers_along_the_worst_direction": {"median_speed_km_per_s": 1.5, "median_lifetime_ps": 36, "percent_of_heat_capacity_that_carries_half_the_heat": 0.18}, "frequency_below_which_heat_is_carried_cm-1": {"50%": 68, "90%": 147}, "percent_of_heat_by_frequency_cm-1": {"0 to 25": 10, "25 to 50": 28, "50 to 75": 17, "75 to 100": 16, "100 to 125": 13, "125 to 150": 6, "150 to 175": 3, "175 to 200": 1, "200 to 225": 1, "225 to 250": 1, "over 250": 4}, "percent_of_heat_by_branch": {"1": 23, "2": 22, "3": 22, "4": 6, "5": 5, "6": 3, "7 to 42": 18}, "modes_that_carry_the_most_heat": [{"branch": 3, "at": "q = (0, 1/17, 0)", "equivalent_wavevectors": 2, "frequency_cm-1": 34, "speed_km_per_s": 5.6, "lifetime_ps": 54, "percent_of_heat": 2.0}, {"branch": 3, "at": "q = (1/7, 1/17, 2/35)", "equivalent_wavevectors": 4, "frequency_cm-1": 41, "speed_km_per_s": 4.7, "lifetime_ps": 35, "percent_of_heat": 1.8}, {"branch": 3, "at": "q = (1/7, 1/17, −1/7)", "equivalent_wavevectors": 4, "frequency_cm-1": 44, "speed_km_per_s": 5.0, "lifetime_ps": 33, "percent_of_heat": 1.8}, {"branch": 3, "at": "q = (1/7, 0, −1/7)", "equivalent_wavevectors": 2, "frequency_cm-1": 27, "speed_km_per_s": 4.2, "lifetime_ps": 82, "percent_of_heat": 1.8}, {"branch": 3, "at": "q = (0, 1/17, 1/5)", "equivalent_wavevectors": 4, "frequency_cm-1": 46, "speed_km_per_s": 4.6, "lifetime_ps": 32, "percent_of_heat": 1.5}, {"branch": 2, "at": "q = (1/7, 1/17, −1/7)", "equivalent_wavevectors": 4, "frequency_cm-1": 25, "speed_km_per_s": 2.9, "lifetime_ps": 59, "percent_of_heat": 1.1}, {"branch": 2, "at": "q = (0, 1/17, 0)", "equivalent_wavevectors": 2, "frequency_cm-1": 18, "speed_km_per_s": 3.3, "lifetime_ps": 79, "percent_of_heat": 1.0}, {"branch": 2, "at": "q = (0, 0, 1/5)", "equivalent_wavevectors": 2, "frequency_cm-1": 20, "speed_km_per_s": 2.8, "lifetime_ps": 89, "percent_of_heat": 1.0}], "heat_capacity_weighted_anharmonic_linewidth_percent_of_frequency": 0.76, "cubic_forces_at_classical_thermal_displacements_percent_of_harmonic": 17, "four_phonon_percent_of_heat_carrying_phonons_scattering": 4, "tunnelling_percent_of_conductivity": 2}, "structure": {"cell": {"a": 8.683, "b": 3.394, "c": 9.926, "beta": 116.26}, "sites": [["Cr", "2e", 0.0752, 0.25, 0.3981], ["Nb", "2e", 0.7699, 0.25, 0.86], ["S", "2e", 0.0153, 0.25, 0.1344], ["S", "2e", 0.1365, 0.25, 0.6499], ["S", "2e", 0.3421, 0.25, 0.0162], ["S", "2e", 0.4699, 0.25, 0.2478], ["S", "2e", 0.7242, 0.25, 0.5868]], "relaxed_in": "r²SCAN+rVV10", "starting_structure": "a calculated one from the Alexandria database"}, "ground_state": {"method": "r²SCAN+rVV10", "program": "dft", "energy_above_hull_meV_per_atom": 4, "magnetic_order": "ferromagnetic", "kind_of_order_is_decided_in_this_method": false}, "notes_on_the_results": {"notes": ["The direction of the lowest principal value lies 5° from the normal to b and c.", "In r²SCAN+rVV10 the crystal has no gap, or one of under 0.1 eV. Heat that electrons carry, which is most of a good metal's, is left out, and so is their scattering of phonons. In our test, InAs, InSb and black phosphorus, whose calculated gaps are under 0.1 eV, came within 13% of their measured conductivities. Cu, TiC and θ-TaN came within 15% of the lattice's part in published calculations that have that scattering, but W was 4 times as high. Al was about 2 to 3.5 times as high as published even without it. TiN, HfN, TaC and NbC, which were checked for their high values, were 4 to 9 times as high as published lattice parts.", "The conductivity would be 5% higher without four-phonon scattering, and 3% lower in the relaxation-time approximation.", "Our own correction for the longest sound waves, which phono3py's mesh samples poorly, gives 9% of the conductivity.", "By the fitted force constants, the lowest optical mode at Γ is 79 cm⁻¹, with 63% of its kinetic energy on S (24% on S4 and 16% on S3), 22% on Nb and 15% on Cr; and the lowest mode of the waves that double the cell, at q = (0, 0, 1/2), is 34 cm⁻¹, with 61% of its kinetic energy on S (17% on S4 and 16% on S2), 25% on Cr and 14% on Nb. Under 40 cm⁻¹ the fit can be off by tens of cm⁻¹, and can hide a weak instability. A mode can be low because its atoms are heavy, so these shares needn't show which atom is held most loosely.", "A separate calculation of its harmonic spectrum, by frozen waves, found no imaginary mode at its own wavevectors.", "The remaining notes are on the crystal's structure and ground state.", "The magnetic order is undecided, since the lowest states are too close to rank with confidence."]}, "run_times": {"this_property": ["Drawing of randomly displaced supercells: 2 s on 4 vCPUs (AMD EPYC).", "r²SCAN+rVV10 single point, 104 runs (spin-polarised): from 24 s (42 atoms, 3×3×3 k-mesh) to 3.7 min (70 atoms, 18 k-points) on 16 vCPUs, summing to 2.3 h.", "phono3py and FourPhonon, phonon Boltzmann transport with three-phonon scattering and randomly sampled four-phonon processes, after a fit of force constants to given forces (14 atoms, 595 three-phonon q-points): 6.0 min on 16 vCPUs (Intel Xeon).", "Together these used 38 vCPU-hours."]}}